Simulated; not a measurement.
{"formula": "Tl2CdGeTe4", "space_group": "I-42m", "property": "spin–orbit splittings at the band edges", "method": {"name": "r²SCAN with spin–orbit coupling", "program": "dft", "known_error": "In our tests on 11 semiconductors with no atom heavier than tellurium, r²SCAN's split-off energies were typically 5% under the measured ones (in Carrier and Wei, arXiv:cond-mat/0403409), while its gaps are usually too narrow, and its spin splittings have had only one test against measurement (Sakano et al., arXiv:1205.3005)."}, "notes": ["The bands, and so the gap, were made self-consistent with spin–orbit coupling, with no atom moved.", "Coordinates of k are in the reciprocal axes of the conventional cell."], "caution": "The crystal's structure or ground state is in some doubt; see the notes after the results.", "structure": {"cell": {"a": 8.443, "c": 7.102}, "sites": [["Tl", "4c", 0, 0.5, 0], ["Cd", "2a", 0, 0, 0], ["Ge", "2b", 0, 0, 0.5], ["Te", "8i", 0.174, 0.174, 0.2753]], "relaxed_in": "r²SCAN+rVV10", "starting_structure": "a measured one from the Crystallography Open Database"}, "values": {"r²SCAN_gap_without_the_coupling_eV": 0.48, "r²SCAN_gap_with_the_coupling_eV": 0.41, "valence_top_at": "zone-boundary point k = (1, 0, 0)", "conduction_bottom_at": "near k = (0.49, 0.49, 0.27)", "valence_spin_splitting_meV": 0, "valence_spin_splitting_coefficient_α_eV_Å": 0.06, "conduction_spin_splitting_meV": 6}, "ground_state": {"method": "r²SCAN+rVV10", "program": "dft", "energy_above_hull_meV_per_atom": 0, "magnetic_order": "none"}, "notes_on_the_results": {"notes": ["Without the coupling, neither edge is a threefold level that lies clear of the other bands, so no split-off energy is given.", "Spins at the valence edge: the band's two branches lie within 1 meV of each other. Near the zone-boundary point k = (1, 0, 0) they part by 2αk, with a linear coefficient α of 0.06 eV Å across [0 0 1] and next to nothing along it. The spins turn the opposite way to k as k goes round the point, in Dresselhaus's pattern. Their component along any one axis makes up at most 50% of their squared length, with each direction of k weighted by its splitting squared. Rashba's pattern makes up 0% of the spins' squared length, with the same weights.", "Spins at the conduction edge: the band's two branches lie 5.9 meV apart. The edge is a valley away from the k-points at which time reversal makes them meet, so it has no linear coefficient. Of such points the band comes nearest to the edge at the zone-boundary point k = (1, 0, 0), 224 meV higher, near which its branches part by 2αk, with α of 0.23 eV Å across [0 0 1] and next to nothing along it.", "The remaining notes are on the crystal's structure and ground state.", "In r²SCAN+rVV10, a gap as narrow as this crystal's is often half the real one, or less."]}, "run_times": {"this_property": ["r²SCAN single point, 2 runs (8 atoms): 12 s (32 k-points) and 21 s (192 k-points) on 4 vCPUs (AMD EPYC).", "r²SCAN single point with band energies, 3 runs (8 atoms, 5×5×5 k-mesh): from 16 s (bands at 14 k-points) to 36 s (bands at 60 k-points) on 4 vCPUs (AMD EPYC), summing to 69 s.", "r²SCAN+SOC single point with band energies (8 atoms, 4×4×4 k-mesh, with a search for the band edges over many further k-points): 47 s on 16 vCPUs (AMD EPYC).", "Together these used 19 vCPU-minutes."]}}